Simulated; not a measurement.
{"formula": "Ni2V3W(PO4)6", "space_group": "P1", "property": "band gap", "method": {"name": "HSE06, without phonons or spin–orbit coupling", "program": "dft", "known_error": "In our tests on 44 magnetic insulators of 3d metals, HSE06 missed the measured gap, mostly an edge of absorption, by 0.7 eV on average, and was usually too wide."}, "notes": ["The least direct gap is taken within one spin.", "Spin–orbit coupling, which is left out, may change this gap.", "An atomic sphere holds only a third to three quarters of a 4d or 5d ion's spin.", "Coordinates of k are in the reciprocal axes of the conventional cell.", "The remaining notes are on the crystal's structure and ground state.", "The gap in r²SCAN+U may be too narrow, but a U on Mo or W can also open a gap in a crystal that is really a metal.", "The magnetic orders were compared without spin–orbit coupling, which is strong on W, and can change which is lowest.", "r²SCAN+U can choose the wrong magnetic order, or give one to a crystal that really has none.", "With a U, an order of the d orbitals can distort a crystal far more than it really does."], "caution": "Some of these results are doubtful; see the notes after them.", "structure": {"cell": {"a": 8.39, "b": 8.449, "c": 8.468, "alpha": 60.9, "beta": 61.32, "gamma": 61.31}, "sites": [["Ni", "1a", 0, 0, 0], ["Ni", "1a", 0.4996, 0.4997, 0.496], ["V", "1a", 0.1444, 0.1406, 0.1404], ["V", "1a", 0.3575, 0.3603, 0.3605], ["V", "1a", 0.8582, 0.8624, 0.8593], ["W", "1a", 0.6446, 0.6441, 0.6432], ["P", "1a", 0.0514, 0.7552, 0.4542], ["P", "1a", 0.2468, 0.5449, 0.9619], ["P", "1a", 0.4538, 0.0492, 0.7524], ["P", "1a", 0.5463, 0.9628, 0.2471], ["P", "1a", 0.7545, 0.4547, 0.0491], ["P", "1a", 0.961, 0.2482, 0.5439], ["O", "1a", 0.0001, 0.8241, 0.6096], ["O", "1a", 0.0567, 0.9101, 0.2564], ["O", "1a", 0.0918, 0.7436, 0.9417], ["O", "1a", 0.111, 0.324, 0.506], ["O", "1a", 0.1888, 0.3869, 0.9909], ["O", "1a", 0.2463, 0.5954, 0.4414], ["O", "1a", 0.257, 0.0546, 0.9059], ["O", "1a", 0.3203, 0.5043, 0.1131], ["O", "1a", 0.3893, 0.9928, 0.1854], ["O", "1a", 0.4111, 0.5658, 0.7594], ["O", "1a", 0.4439, 0.244, 0.5909], ["O", "1a", 0.5008, 0.889, 0.6785], ["O", "1a", 0.5038, 0.1119, 0.3217], ["O", "1a", 0.5641, 0.7585, 0.4119], ["O", "1a", 0.5933, 0.4427, 0.2428], ["O", "1a", 0.6103, 0.0009, 0.8232], ["O", "1a", 0.6794, 0.5001, 0.8889], ["O", "1a", 0.7457, 0.9419, 0.094], ["O", "1a", 0.757, 0.4121, 0.5655], ["O", "1a", 0.8228, 0.6125, 0.9992], ["O", "1a", 0.8899, 0.6803, 0.4984], ["O", "1a", 0.9097, 0.2583, 0.0548], ["O", "1a", 0.9416, 0.0928, 0.7435], ["O", "1a", 0.992, 0.1922, 0.3863]], "relaxed_in": "r²SCAN+U (U = 2.4 eV on Ni, 1 eV on V and 3 eV on W)", "starting_structure": "a calculated one from the Materials Project"}, "values": {"band_gap_eV": 2.16, "gap_type": "indirect, but nearly direct", "valence_top_at": "zone-boundary point k = (0.5, 0.5, 0)", "conduction_bottom_at": "Γ", "least_direct_gap_eV": 2.17, "least_direct_gap_at": "zone-boundary point k = (0, 0, 0.5)", "band_gap_with_spin_orbit_eV": null, "sizes_of_the_largest_moments_within_atomic_spheres_μB": {"Ni": 1.78, "V": 1.52, "W": 0.43}}, "ground_state": {"method": "r²SCAN+U", "program": "dft", "energy_above_hull_meV_per_atom": 36, "band_gap_eV": 1.3, "band_gap_with_spin_orbit_eV": 1.16, "magnetic_order": "ferrimagnetic", "kind_of_order_is_decided_in_this_method": false}, "notes_on_the_results": {"notes": ["Both edges belong to the minority spin.", "HSE06's result is from a start with the d or f orbitals filled another way.", "From the usual start a spin shrank or turned over, and the run ended 1 meV per atom higher, with no atom moved.", "HSE06 can hold up moments and open a false gap in a compound of a 4d or 5d metal that is really a metal, as many ruthenates and molybdates are.", "HSE06 with spin–orbit coupling isn't set up here for magnets. The change that the coupling makes in r²SCAN+U would leave a gap of 2.01 eV, but what it does to this partly filled shell there needn't hold in HSE06.", "The remaining notes are on the crystal's structure and ground state.", "The crystal's structure is within 0.1 Å of space group R3.", "The crystal's relaxation began in space group R3 with 36 atoms in the primitive cell, and didn't keep that symmetry.", "The magnetic order is undecided, since the lowest states are too close to rank with confidence.", "The ground state's band edges weren't searched for again with spin–orbit coupling, so its gap with that may be too wide."]}, "run_times": {"this_property": ["HSE06 single point with band energies, 2 runs (36 atoms, 3×3×3 k-mesh, bands at 8 k-points, spin-polarised): 2.7 to 3.2 min each on 32 vCPUs (AMD EPYC).", "PBEsol+U single point, 2 runs (36 atoms, 8 k-points, spin-polarised): 33 to 43 s each on 4 vCPUs (AMD EPYC).", "PBEsol+U search for the lowest filling of the orbitals (36 atoms, 8 k-points, spin-polarised, light settings): 5.4 min on 4 vCPUs (AMD EPYC).", "Together these used 3.6 vCPU-hours."]}}